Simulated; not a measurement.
{"title": "CH₄(g) → CH₃* + H*, at an adatom and the nearest rest atom (bare In and bare N) on InN(000-1)-2×2 with In adatoms", "sort": "dissociative adsorption", "process": "epitaxy on InN from the vapour, or its doping, pretreatment or contamination", "equation": "CH₄(g) → CH₃* + H*", "surface": "InN(000-1)-2×2 with In adatoms: the face that ends in N, with one adatom over a hollow and one rest atom in each 2×2 unit. It is clean. The site is an adatom and the nearest rest atom (In and N), which are bare. In the equation, * marks a group on the surface.", "molecules": ["methane"], "series": [{"series": "dissociative adsorption, as the crystal changes (reaction: CH₄(g) → CH₃* + H*; face: (000-1)-2×2 with metal adatoms; cover of the other sites: none; site: an adatom and the nearest rest atom)", "what_changes": "the crystal", "here": "InN, at an adatom and the nearest rest atom (bare In and bare N)"}, {"series": "dissociative adsorption, as the face changes (reaction: CH₄(g) → CH₃* + H*; crystal: InN; cover of the other sites: none)", "what_changes": "the face", "here": "(000-1)-2×2 with metal adatoms, at an adatom and the nearest rest atom (bare In and bare N)"}, {"series": "dissociative adsorption, as the reaction changes (crystal: InN; face: (000-1)-2×2 with metal adatoms; cover of the other sites: none; at an adatom and the nearest rest atom (bare In and bare N))", "what_changes": "the reaction", "here": "CH₄(g) → CH₃* + H*"}], "method": {"slab": "The slab has 8 atomic layers, and was built at the bulk's r²SCAN+rVV10 lattice constants. Its lowest two layers are held, as is the underside's ending of H on three dangling bonds in four and NH₃ on the fourth. The top's reconstruction and cover were chosen, and weren't tested against others. For this record DFT relaxed all but the 45 held atoms of the slab's 120 (In₅₁N₅₁H₁₈), in a periodic cell of 12.25 by 12.25 Å at 120° (1.30 nm²) that is 30 Å high.", "dft": "Plane-wave PAW DFT in our DFT code, with a cutoff of 510 eV (around which the plane waves fade out), a 2×2 mesh of k-points shifted from Γ by 0.5 and 0.5 of a step, Gaussian smearing of 0.02 eV and a dipole correction. Each gas is one molecule in a box, at the same cutoff. Structures were converged on r²SCAN+rVV10's own forces, to 0.03 eV/Å unless a doubt says otherwise, by our optimiser, in which a learned potential only chooses the next point. Each energy is then a single point with a search for lower electronic states, magnetic ones included. The values in HSE06-D3(BJ), rev-vdW-DF2 and RPBE are such single points on r²SCAN+rVV10's structures, and not those methods' own minima or saddles. RPBE has no dispersion term, so can put a state that dispersion binds, as it does a large adsorbed molecule, far too high.", "search": "Paths were searched with the potential PET-MAD (PET-MAD-S 1.6, learned from r²SCAN without spin), with D3(BJ) added. From 2 choices of reacting atoms it relaxed 95 poses with the bonds half made, tried to climb from 5 of them to saddles, and drove the bonds from 10 other starts, and found 11 paths, repeats included. The choices were of these sorts: CH₃ goes to the In adatom and H to the N rest atom; CH₃ goes to the N rest atom and H to the In adatom. 2 of the lowest paths were then tried in DFT. The record gives one that runs downhill from the gas if there is one, and otherwise the lowest, preferring those without side reactions. Each saddle has a negative curvature in DFT, and was followed down on both sides. A lower path, or another reaction altogether, may exist. Any barrier between the gas and the path's start wasn't searched for in DFT.", "zero_point_terms": "They are harmonic, from the vibrations of 13 atoms at and around the reacting bonds, with all the others held. Each is for r²SCAN+rVV10's own states, and needn't suit a method whose value is between others.", "warnings": "The optimiser's points go through the program's interface for dynamics, which can warn of a trajectory's energy whenever the search jumps to an unrelated structure. A real change of electronic state at a given structure shows against its single point, and is then listed as a doubt."}, "known_errors": ["This sort of step missed our check against measurements. Against 3 measured activation energies of hydrides' and HCl's sticking on Si(001) and Ge(001), with zero-point terms added and the lowest of our mechanisms for each, r²SCAN+rVV10 was off by 0.33 eV on average (98% of their mean size), and too low in each. On the same structures the error was 0.26 eV (77%) in HSE06-D3(BJ), 0.21 eV (62%) in rev-vdW-DF2, 0.19 eV (57%) in RPBE. An apparent activation energy of sticking is only a rough measure of the saddle's energy from the gas.", "In 94 random steps of this kind, a second search with two to four times the tries found a path more than 0.1 eV lower, or one with no barrier, in 6, where barriers averaged 1.0 eV. Six slower ones hadn't ended, and neither search can find a mechanism that wasn't among its routes.", "On our structures, mostly of non-metals, VASP's single points repeated 133 of r²SCAN+rVV10's barriers to 0.008 eV on average (1% of their mean size), and 159 reaction energies to 0.012 eV (1%). A finer k-mesh moved such values by under 0.01 eV on average (under 1%), and by 0.17 eV at most.", "Energies are electronic ones, extrapolated to no smearing, with no zero-point, thermal or entropy terms and no spin–orbit coupling. They hold for this slab and coverage, and the slab's size wasn't varied for this case."], "doubts": ["Some of these results are doubtful; see the notes after them."], "reacting_bonds": {"site_and_mechanism": "CH₃ goes to the In adatom and H to the N rest atom", "bonds_to_form": ["C121–In119", "H122–N3"], "bonds_to_break": ["C121–H122"]}, "outcome": "One saddle was found on the path.", "values": [{"quantity": "barrier", "definition": "The energy of the saddle less that of the adsorbed complex. The path itself starts 0.20 eV above the latter, and no barrier between those two was calculated.", "eV": {"r²SCAN+rVV10": 0.5, "HSE06-D3(BJ)": 0.53, "rev-vdW-DF2": 0.58, "RPBE": 0.69}, "agreement": "The slab's 3 methods with dispersion span 0.08 eV, or 16% of r²SCAN+rVV10's value.", "zero_point_term_to_add_eV": {"r²SCAN+rVV10": -0.17}}, {"quantity": "saddle's energy from the gas", "definition": "The energy of the saddle less that of the reactants apart. It's negative where the saddle lies below the gas's level.", "eV": {"r²SCAN+rVV10": 0.3, "HSE06-D3(BJ)": 0.27, "rev-vdW-DF2": 0.42, "RPBE": 0.76}, "agreement": "The slab's 3 methods with dispersion agree on the sign, and span 0.15 eV, or 50% of r²SCAN+rVV10's value. RPBE, without dispersion, has the same sign as r²SCAN+rVV10.", "zero_point_term_to_add_eV": {"r²SCAN+rVV10": -0.14}}, {"quantity": "reverse barrier", "definition": "The energy of the saddle less that of the path's end.", "eV": {"r²SCAN+rVV10": 2.59, "HSE06-D3(BJ)": 2.82, "rev-vdW-DF2": 2.44, "RPBE": 2.6}, "agreement": "The slab's 3 methods with dispersion span 0.38 eV, or 15% of r²SCAN+rVV10's value.", "zero_point_term_to_add_eV": {"r²SCAN+rVV10": -0.2}}, {"quantity": "largest rise", "definition": "Each method's own largest rise from one state to a later one, between the reactants and the products, among the states that it calculated. In r²SCAN+rVV10 it's from the adsorbed complex to the saddle.", "eV": {"r²SCAN+rVV10": 0.5, "HSE06-D3(BJ)": 0.53, "rev-vdW-DF2": 0.58, "RPBE": 0.76}, "agreement": "The slab's 3 methods with dispersion span 0.08 eV, or 16% of r²SCAN+rVV10's value.", "zero_point_term_to_add_eV": {"r²SCAN+rVV10": -0.17}}, {"quantity": "adsorption energy", "definition": "The energy of the adsorbed complex less that of the reactants apart. It's negative where the gas binds, before it reacts. Only places near the reacting sites were searched.", "eV": {"r²SCAN+rVV10": -0.2, "HSE06-D3(BJ)": -0.26, "rev-vdW-DF2": -0.16, "RPBE": 0.07}, "agreement": "The slab's 3 methods with dispersion agree on the sign, and span 0.10 eV, or 50% of r²SCAN+rVV10's value. RPBE, without dispersion, has the opposite sign to r²SCAN+rVV10.", "zero_point_term_to_add_eV": {"r²SCAN+rVV10": 0.03}}, {"quantity": "reaction energy", "definition": "The energy of the path's end less that of the reactants apart. It's negative where the step releases energy. The product is the minimum in which this path ends, and may not be the lowest.", "eV": {"r²SCAN+rVV10": -2.28, "HSE06-D3(BJ)": -2.55, "rev-vdW-DF2": -2.02, "RPBE": -1.85}, "agreement": "The slab's 3 methods with dispersion agree on the sign, and span 0.53 eV, or 23% of r²SCAN+rVV10's value. RPBE, without dispersion, has the same sign as r²SCAN+rVV10.", "zero_point_term_to_add_eV": {"r²SCAN+rVV10": 0.06}}], "rate_constants": {"about": "log₁₀ of rates in s⁻¹ over one saddle at one site, by harmonic transition-state theory. Each takes its method's energies, and r²SCAN+rVV10's quantum vibrations of the atoms that the zero-point terms cover, with those under 50 cm⁻¹ raised to that. The spread is that of the methods with dispersion. It isn't the whole error, since tunnelling, other paths, anharmonic motion and the other atoms' entropy are left out. None is given where a barrier is too low for the theory, or from a molecule that the method binds by under 3kT. They haven't been checked against measurements, and aren't rates of growth or etching.", "tables": [{"of": "From the gas over the saddle. It's for a free site and an ideal gas at 1 Torr, and holds while adsorbed molecules mostly desorb again. None is given where they would mostly fill the site.", "rates": [{"celsius": 400, "log10_per_second": {"r²SCAN+rVV10": 3.2, "HSE06-D3(BJ)": 3.4, "rev-vdW-DF2": 2.3, "RPBE": -0.2}, "spread_in_decades": 1.1}, {"celsius": 550, "log10_per_second": {"r²SCAN+rVV10": 3.5, "HSE06-D3(BJ)": 3.7, "rev-vdW-DF2": 2.8, "RPBE": 0.8}, "spread_in_decades": 0.9}, {"celsius": 700, "log10_per_second": {"r²SCAN+rVV10": 3.9, "HSE06-D3(BJ)": 4.0, "rev-vdW-DF2": 3.2, "RPBE": 1.5}, "spread_in_decades": 0.8}]}, {"of": "From the adsorbed complex over the saddle. The molecule can desorb instead, so this doesn't rank gases by how readily they react.", "rates": [{"celsius": 400, "log10_per_second": {"r²SCAN+rVV10": null, "HSE06-D3(BJ)": 9.8, "rev-vdW-DF2": null, "RPBE": null}}, {"celsius": 550, "log10_per_second": {"r²SCAN+rVV10": null, "HSE06-D3(BJ)": 10.4, "rev-vdW-DF2": null, "RPBE": null}}]}, {"of": "Backwards from the path's end over the saddle.", "rates": [{"celsius": 400, "log10_per_second": {"r²SCAN+rVV10": -4.2, "HSE06-D3(BJ)": -6.0, "rev-vdW-DF2": -3.1, "RPBE": -4.3}, "spread_in_decades": 2.9}, {"celsius": 550, "log10_per_second": {"r²SCAN+rVV10": -0.8, "HSE06-D3(BJ)": -2.3, "rev-vdW-DF2": 0.1, "RPBE": -1.0}, "spread_in_decades": 2.4}, {"celsius": 700, "log10_per_second": {"r²SCAN+rVV10": 1.5, "HSE06-D3(BJ)": 0.3, "rev-vdW-DF2": 2.2, "RPBE": 1.4}, "spread_in_decades": 1.9}]}]}, "notes": ["Where two minima follow each other on the path, the saddle between them wasn't located. They can differ in conformation or in bonding."], "states": {"about": "All of these are r²SCAN+rVV10's, unless a key names another method. An atom's number is its place in the cell, and a bonded neighbour is any atom within about 1.3 times the sum of the covalent radii, which at a saddle can be a mere contact. Energies count from the surface before the step, with any arriving gas far away. An imaginary wavenumber is from DFT's curvature along a direction that the optimiser's model gave, so its size is a lower limit. Stiff vibrations are the harmonic ones above 1300 cm⁻¹, of the atoms around the reacting bonds alone. Atoms' moments are Hirshfeld's. A slab's gap and edges are those of the whole thin slab at its k-points, surface states and underside included, so they aren't the material's own. Those points omit Γ, so they can overstate even the slab's gap, and serve only to compare states. Where a molecule has no bound empty level, its LUMO is a state of its box. The dipole is the whole cell's, and is positive where its positive end is on top.", "in_order": [{"state": "the surface before the step", "is": "a minimum", "bonded_neighbours_Å": {"N3": "In15 2.07, In17 2.07, In13 2.07", "In119": "N10 2.21, N6 2.21, N7 2.21"}, "bader_charges_e": {"N3": -1.46, "In119": 1.24}, "gap_eV": {"r²SCAN+rVV10": 0.55, "HSE06-D3(BJ)": 0.95}, "band_edges_from_the_vacuum_eV": {"r²SCAN+rVV10": {"highest_filled": -4.68, "lowest_empty": -4.13}, "HSE06-D3(BJ)": {"highest_filled": -4.74, "lowest_empty": -3.79}}, "dipole_e_Å": -0.01}, {"state": "the arriving gas", "is": "a molecule of CH₄", "lengths_Å": {"C121–H122": 1.09}, "bonded_neighbours_Å": {"C121": "H123 1.09, H125 1.09, H124 1.09, H122 1.09", "H122": "C121 1.09"}, "bader_charges_e": {"C121": 0.02, "H122": 0.0}, "homo_lumo_gap_eV": {"r²SCAN+rVV10": 9.74, "HSE06-D3(BJ)": 10.18}}, {"state": "the adsorbed complex", "is": "a minimum off the path, the lowest that was found with the gas whole, which may lie at another site", "energy_eV": -0.2, "lengths_Å": {"C121–H122": 1.09, "H123–N3": 2.5, "C121–In119": 3.64}, "bonded_neighbours_Å": {"N3": "In15 2.07, In13 2.07, In17 2.07", "In119": "N6 2.21, N7 2.21, N10 2.21", "C121": "H124 1.09, H125 1.09, H123 1.09, H122 1.09", "H122": "C121 1.09", "H123": "C121 1.09"}, "bader_charges_e": {"N3": -1.46, "In119": 1.26, "C121": -0.03, "H122": -0.04, "H123": 0.06, "sum over the atoms from the gas": -0.03}, "gap_eV": {"r²SCAN+rVV10": 0.56, "HSE06-D3(BJ)": 0.95}, "dipole_e_Å": -0.01}, {"state": "the path's start", "is": "a minimum", "energy_eV": 0.0, "lengths_Å": {"C121–In119": 4.63, "H122–N3": 2.23, "C121–H122": 1.09}}, {"state": "the saddle", "is": "a saddle", "energy_eV": 0.3, "lengths_Å": {"C121–In119": 4.21, "H122–N3": 1.29, "C121–H122": 1.29}, "angles_deg": {"H122–C121–In119": 78, "C121–H122–N3": 179}, "imaginary_wavenumber_per_cm": 1385, "stiff_vibrations_per_cm": [1424, 1425, 3043, 3183, 3185], "bonded_neighbours_Å": {"N3": "H122 1.29, In15 2.12, In13 2.12, In17 2.14", "In119": "N10 2.31, N7 2.35, N6 2.35", "C121": "H125 1.09, H123 1.09, H124 1.09, H122 1.29", "H122": "N3 1.29, C121 1.29"}, "bader_charges_e": {"N3": -1.29, "In119": 0.97, "C121": -0.14, "H122": 0.26, "sum over the atoms from the gas": 0.19}, "moments_muB": {"cell": 2.0, "In119": 0.46, "N3": 0.42, "C121": 0.36, "N10": 0.12}, "gap_eV": {"r²SCAN+rVV10": 0.23, "HSE06-D3(BJ)": 0.54}, "dipole_e_Å": -0.05}, {"state": "intermediate 1", "is": "a minimum", "energy_eV": -0.1, "lengths_Å": {"C121–In119": 4.46, "H122–N3": 1.03, "C121–H122": 2.21}}, {"state": "the path's end", "is": "a minimum", "energy_eV": -2.28, "lengths_Å": {"C121–In119": 2.15, "H122–N3": 1.02, "C121–H122": 4.86}, "stiff_vibrations_per_cm": [1450, 1453, 3051, 3146, 3147, 3453], "bonded_neighbours_Å": {"N3": "H122 1.02, In13 2.13, In15 2.13, In17 2.16", "In119": "C121 2.15, N10 2.27, N6 2.32, N7 2.32", "C121": "H124 1.09, H125 1.09, H123 1.09, In119 2.15", "H122": "N3 1.02"}, "bader_charges_e": {"N3": -1.42, "In119": 1.43, "C121": -0.35, "H122": 0.35, "sum over the atoms from the gas": 0.03}, "gap_eV": {"r²SCAN+rVV10": 0.49, "HSE06-D3(BJ)": 0.95}, "dipole_e_Å": -0.04}]}, "structures": {"about": "Positions in Å of the reacting groups and the atoms that hold them, with the vacuum along +z. The slab is periodic in its plane, so two bonded atoms may be printed a cell apart. The minima and saddles are r²SCAN+rVV10's.", "the path's start": "N3 1.03 1.79 17.32; N6 4.02 3.66 17.81; N7 1.16 5.31 17.81; N10 4.01 6.95 17.79; In13 2.05 0.00 16.85; In15 -1.02 1.77 16.85; In17 2.07 3.59 16.90; In119 3.08 5.34 19.18; C121 0.90 1.52 20.62; H122 0.92 1.57 19.53; H123 0.36 2.39 21.01; H124 0.40 0.61 20.94; H125 1.92 1.54 21.00", "the saddle": "N3 1.03 1.78 17.48; N6 4.01 3.66 17.81; N7 1.16 5.30 17.81; N10 4.01 6.95 17.79; In13 2.03 0.02 16.86; In15 -1.00 1.77 16.86; In17 2.06 3.57 16.90; In119 3.08 5.34 19.17; C121 1.02 1.78 20.06; H122 1.02 1.77 18.77; H123 0.46 2.67 20.33; H124 0.53 0.85 20.34; H125 2.07 1.82 20.33", "the path's end": "N3 1.03 1.78 17.56; N6 4.00 3.68 17.82; N7 1.18 5.30 17.82; N10 4.00 6.92 17.80; In13 2.02 0.03 16.87; In15 -0.99 1.77 16.87; In17 2.05 3.56 16.90; In119 3.08 5.34 19.14; C121 3.04 5.27 21.29; H122 1.03 1.78 18.58; H123 2.01 5.27 21.63; H124 3.55 6.14 21.69; H125 3.54 4.37 21.63"}, "notes_on_the_results": {"doubts": ["The total spin changes between the reactants apart and the path's start. The crossing between the spin states wasn't calculated, and may lie higher or slow the step.", "The total spin changes between intermediate 1 and the path's end. The crossing between the spin states wasn't calculated, and may lie higher or slow the step.", "The program warned of the electronic state or energy of intermediate 1 (changed order)."]}, "run_times": ["relaxations with the learned potential PET-MAD and D3(BJ) (120 atoms): 22 s on 8 vCPUs (Intel Xeon).", "search for the step's paths with the learned potential PET-MAD and D3(BJ) (125 atoms): 774 s on 16 vCPUs (Intel Xeon).", "r²SCAN+rVV10 relaxation in our DFT code, with the learned potential PET-MAD choosing the steps, 3 runs (120 to 125 atoms): 59 to 164 s each on 16 vCPUs (AMD EPYC, Intel Xeon).", "r²SCAN+rVV10 single point in our DFT code, with a search for lower electronic states, 10 runs (120 to 125 atoms): 212 to 1,434 s each on 16 vCPUs (AMD EPYC, Intel Xeon).", "r²SCAN+rVV10 relaxation of a molecule in our DFT code, with the learned potential PET-MAD choosing the steps (5 atoms): 22 s on 8 vCPUs (AMD EPYC).", "r²SCAN+rVV10 single point of a molecule in our DFT code, with a search for lower electronic states (5 atoms): 26 s on 8 vCPUs (AMD EPYC).", "r²SCAN+rVV10 search for saddles and their ends in our DFT code, with the learned potential PET-MAD choosing the steps, 2 runs (125 atoms): 2,620 to 7,460 s each on 16 vCPUs (AMD EPYC, Intel Xeon).", "rev-vdW-DF2 single point of a molecule in our DFT code, with a search for lower electronic states (5 atoms): 11 s on 8 vCPUs (AMD EPYC).", "RPBE single point of a molecule in our DFT code, with a search for lower electronic states (5 atoms): 8 s on 8 vCPUs (AMD EPYC).", "HSE06-D3(BJ) single point of a molecule in our DFT code, with a search for lower electronic states (5 atoms): 11 s on 8 vCPUs (AMD EPYC).", "rev-vdW-DF2 single point in our DFT code, with a search for lower electronic states (120 atoms): 147 s on 16 vCPUs (AMD EPYC).", "RPBE single point in our DFT code, with a search for lower electronic states (120 atoms): 125 s on 16 vCPUs (AMD EPYC).", "HSE06-D3(BJ) single point in our DFT code, with a search for lower electronic states (120 atoms): 27 s on one H200.", "rev-vdW-DF2 single points on 3 structures in our DFT code, with a search for lower electronic states (125 atoms): 957 s on 16 vCPUs (AMD EPYC).", "RPBE single points on 3 structures in our DFT code, with a search for lower electronic states (125 atoms): 1,212 s on 16 vCPUs (Intel Xeon).", "HSE06-D3(BJ) single points on 3 structures in our DFT code, with a search for lower electronic states (125 atoms): 2,767 s on 32 vCPUs (AMD EPYC).", "r²SCAN+rVV10 force constants by finite differences in our DFT code, 4 runs (120 to 125 atoms): 658 to 18,266 s each on 16 vCPUs (AMD EPYC, Intel Xeon).", "r²SCAN+rVV10 force constants by finite differences in our DFT code (5 atoms): 51 s on 8 vCPUs (AMD EPYC)."]}